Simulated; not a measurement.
{"material": "Cu₃Se₂ on Ge(001)", "family": "metallic compounds on silicon and germanium", "design": {"semiconductor": "Ge", "face": "(001)", "contact": "Cu3Se2"}, "name": "Cu₃Se₂ on Ge(001)", "semiconductor": "Ge", "semiconductor_face": "(001)", "contact": "Cu3Se2", "contact_structure": "relaxed from COD 9009856", "contact_space_group": "P-42_1m", "spin": "none, so any magnetic order is left out", "terminating_element": null, "segregated_element": null, "method": "Periodic cells of alternating semiconductor and contact, each with two interfaces and its own orientation of the contact, which takes the strain. The learned potential PET-MAD chose each cell's endings and arrangement. Our DFT code then relaxed all but the semiconductor's middle in r²SCAN (PAW, 480 eV). A barrier joins r²SCAN's Fermi level to the bulk's HSE06 band edges through the electrostatic potential in that middle, with spin–orbit coupling in the valence edge. It and the interface energy are means of the cell's two interfaces. The interface energy is against the bulk semiconductor and the strained contact, whose strain energy is the learned potential's, at the chemical potentials given, which are in the middle of any range that is left free, and against the pure element for any added atoms. That with no reservoir has each cell at the potentials that favour it least, of those that the two crystals allow. A relaxation has settled once its forces are under 0.12 eV/Å and the next step promises under 0.03 eV, or once they are under 0.35 eV/Å and two steps have gained under 0.03 eV.", "check_against_measurements": {"summary": "This method failed its comparison with measurements on such contacts. Against published barriers of 12 compound contacts on Si and Ge, half of them sputtered nitrides and most with one reading, it was 0.30 eV off (root mean square). The difference between two contacts was 0.36 eV off, which is worse than the 0.26 eV of predicting none, and had the right sign in only 7 of 18 pairs that differ by 0.2 eV or more. Three of the nitrides, including the worst miss, had an amorphous layer at the interface, which the calculation lacks, but it fails without them too. SiGe and interface energies are unchecked. So these values are this method's, and aren't known to be a real contact's.", "properties": {}}, "known_limit": "In the comparison with measurements, six of the seven contacts on Ge whose electron barriers were calculated under 0.35 eV measure 0.49 to 0.60 eV. So a low calculated electron barrier on Ge, or a high one for holes, is probably not a real contact's.", "notes": ["every interface is clean and at 0 K; the search lets the outer 3 to 4 Å of each crystal mix, which for a reactive metal can take up most or all of the contact, as that may be only 11 Å thick", "the search is short and can miss the lowest arrangement, and the barriers have no image lowering or band bending", "the k-mesh is shifted to leave out the zone's centre, so states at a band's very edge aren't sampled; a negative barrier means that the Fermi level lies in the band, and its size is rough", "VASP supplied the band edges' small steps from the k-mesh to the true extrema, and the spin–orbit shift"], "caution": "Some of these results are doubtful; see the notes after them.", "electron_barrier_eV": 0.71, "hole_barrier_eV": -0.05, "hse06_band_gap_eV": 0.65, "interface_energy_J_per_m2": 0.5, "interface_energy_with_no_reservoir_J_per_m2": 0.6, "values_are": "means over the cells", "cells_without_a_result": 0, "barrier_standard_error_eV": 0.1, "barrier_standard_error_is": "from the 0.14 eV by which such a contact's cells usually scatter", "chemical_potentials_against_the_elements_eV": {"Ge": 0.0, "Cu": -0.16, "Se": -0.24}, "cells": [{"contact_face": "(001)", "contact_strains_percent": [0.3, 0.3], "area_angstrom2": 80.5, "formula": "Cu42Ge85Se32", "electron_barrier_eV": 0.79, "hole_barrier_eV": -0.14, "interface_energy_J_per_m2": 0.52, "k_mesh": [4, 4, 1], "largest_force_eV_per_angstrom": 0.054, "relaxation_settled": true, "thickest_mixed_layer_angstrom": 0.0, "contact_atoms": 74, "contact_atoms_over_3.6_angstrom_from_the_semiconductors": 61, "structure_from_the_learned_potential": {"lattice_angstrom": [[4.013, 8.027, 0.0], [-8.027, 4.013, 0.0], [-3.753, 1.945, 41.43]], "species": ["Cu", "Cu", "Cu", "Cu", "Cu", "Cu", "Cu", "Cu", "Se", "Se", "Se", "Se", "Cu", "Se", "Se", "Cu", "Cu", "Se", "Se", "Ge", "Ge", "Ge", "Ge", "Ge", "Ge", "Ge", "Ge", "Ge", "Ge", "Ge", "Ge", "Ge", "Ge", "Ge", "Ge", "Ge", "Ge", "Ge", "Ge", "Ge", "Ge", "Ge", "Ge", "Ge", "Ge", "Ge", "Ge", "Ge", "Ge", "Ge", "Ge", "Ge", "Ge", "Ge", "Ge", "Ge", "Ge", "Ge", "Ge", "Ge", "Ge", "Ge", "Ge", "Ge", "Ge", "Ge", "Ge", "Ge", "Ge", "Ge", "Ge", "Ge", "Ge", "Ge", "Ge", "Ge", "Ge", "Ge", "Ge", "Ge", "Ge", "Ge", "Ge", "Ge", "Ge", "Ge", "Ge", "Ge", "Ge", "Ge", "Ge", "Ge", "Ge", "Ge", "Ge", "Ge", "Ge", "Ge", "Ge", "Ge", "Ge", "Ge", "Ge", "Ge", "Se", "Se", "Cu", "Cu", "Se", "Se", "Cu", "Cu", "Se", "Se", "Se", "Se", "Cu", "Cu", "Cu", "Cu", "Cu", "Cu", "Cu", "Cu", "Cu", "Cu", "Cu", "Se", "Se", "Se", "Se", "Se", "Se", "Se", "Se", "Cu", "Cu", "Cu", "Cu", "Cu", "Cu", "Cu", "Cu", "Cu", "Cu", "Cu", "Cu", "Se", "Se", "Se", "Se", "Se", "Se", "Se", "Se", "Cu", "Cu", "Cu", "Cu"], "cartesian_positions_angstrom": [[-3.096, 7.072, -16.369], [0.913, 5.019, -16.353], [-5.113, 2.976, -16.381], [-1.128, 0.936, -16.375], [0.452, 9.087, -15.443], [-5.592, 7.152, -15.44], [-6.681, 4.85, -15.477], [-0.654, 6.863, -15.283], [1.8, 7.066, -15.222], [-2.002, 8.968, -15.191], [0.049, 2.853, -15.208], [-4.252, 5.15, -15.184], [-5.558, 3.237, -13.771], [-3.39, 2.312, -13.297], [-0.742, 5.554, -13.228], [-3.036, 4.667, -13.117], [0.929, 3.809, -13.094], [-7.671, 3.886, -12.859], [-4.655, 8.072, -12.76], [0.153, 2.08, -11.6], [-4.047, 5.977, -11.477], [-4.071, 10.017, -11.37], [-0.146, 6.757, -11.227], [0.08, 9.304, -11.226], [-1.855, 1.908, -10.029], [-6.015, 5.958, -9.996], [-1.993, 9.942, -9.977], [1.921, 6.111, -9.973], [-2.131, 6.198, -9.902], [-2.001, 4.022, -8.677], [1.981, 4.008, -8.619], [-5.987, 3.974, -8.579], [2.079, 8.042, -8.461], [-2.051, 8.078, -8.39], [-0.022, 4.02, -7.175], [-3.974, 3.992, -7.162], [-7.956, 3.99, -7.076], [-4.093, 8.056, -7.074], [0.027, 8.048, -7.066], [0.011, 10.055, -5.671], [-4.02, 6.007, -5.703], [-4.02, 10.036, -5.647], [0.008, 2.022, -5.701], [0.001, 6.008, -5.692], [2.007, 6.02, -4.257], [-2.007, 2.007, -4.257], [-2.007, 6.02, -4.257], [-2.007, 10.033, -4.257], [-6.02, 6.02, -4.257], [2.007, 8.027, -2.838], [-2.007, 4.013, -2.838], [-2.007, 8.027, -2.838], [-6.02, 4.013, -2.838], [-6.02, 8.027, -2.838], [-4.013, 8.027, -1.419], [0.0, 0.0, -1.419], [0.0, 4.013, -1.419], [0.0, 8.027, -1.419], [-4.013, 4.013, -1.419], [-4.013, 10.033, 0.0], [0.0, 2.007, 0.0], [0.0, 6.02, 0.0], [0.0, 10.033, 0.0], [-4.013, 6.02, 0.0], [-2.007, 6.02, 1.419], [-2.007, 10.033, 1.419], [-6.02, 6.02, 1.419], [2.007, 6.02, 1.419], [-2.007, 2.007, 1.419], [-2.007, 8.027, 2.838], [-6.02, 4.013, 2.838], [-6.02, 8.027, 2.838], [2.007, 8.027, 2.838], [-2.007, 4.013, 2.838], [0.0, 4.013, 4.257], [0.0, 8.027, 4.257], [-4.013, 4.013, 4.257], [-4.013, 8.027, 4.257], [0.0, 0.0, 4.257], [-0.01, 6.029, 5.704], [0.001, 10.026, 5.704], [-3.988, 6.014, 5.68], [-4.018, 10.033, 5.655], [-0.033, 2.009, 5.674], [-6.029, 6.006, 7.032], [-2.041, 9.952, 7.091], [2.03, 6.094, 7.091], [-2.01, 2.028, 7.166], [-2.01, 5.998, 7.174], [-5.985, 8.05, 8.394], [-6.078, 3.969, 8.417], [-2.008, 7.996, 8.631], [2.001, 8.061, 8.627], [-2.011, 4.007, 8.66], [0.154, 4.12, 9.909], [-4.176, 3.895, 9.916], [-4.105, 7.974, 9.97], [-7.962, 4.085, 9.998], [-0.002, 8.047, 10.078], [-4.722, 5.896, 11.235], [0.752, 2.139, 11.246], [-4.07, 10.038, 11.346], [-0.005, 6.033, 11.505], [-0.004, 10.038, 11.554], [-2.171, 9.415, 12.684], [2.071, 6.313, 12.808], [-1.282, 5.05, 13.167], [-2.668, 2.931, 13.198], [-3.643, 5.196, 13.283], [-0.254, 2.824, 13.314], [-2.998, 9.63, 14.984], [1.412, 7.309, 15.244], [-0.72, 6.089, 15.25], [-4.851, 7.944, 15.258], [-2.967, 1.73, 15.24], [-6.797, 4.07, 15.248], [0.986, 2.567, 15.352], [-4.745, 5.46, 15.422], [-0.852, 8.416, 15.751], [-4.895, 2.91, 16.362], [-2.855, 6.986, 16.422], [1.204, 4.962, 16.397], [-0.835, 0.918, 16.37], [-1.254, 5.113, 17.445], [-3.256, 11.142, 17.447], [-4.456, 8.81, 17.503], [-2.425, 2.762, 17.403], [2.33, 6.899, 17.538], [-3.677, 4.858, 17.531], [0.014, 3.022, 17.521], [-2.029, 9.037, 17.714], [-0.744, 6.102, 19.594], [-6.77, 4.107, 19.6], [-4.936, 7.795, 19.629], [-2.912, 1.786, 19.575], [1.348, 7.376, 19.679], [-4.675, 5.365, 19.675], [1.011, 2.516, 19.676], [-0.942, 8.516, 19.808], [-0.829, 0.941, 20.717], [-2.842, 6.955, 20.756], [1.172, 4.945, 20.738], [-4.847, 2.946, 20.74], [-1.252, 5.104, 21.77], [-3.263, 11.14, 21.779], [-4.442, 8.799, 21.815], [-2.419, 2.786, 21.749], [2.338, 6.881, 21.857], [-3.679, 4.873, 21.872], [0.01, 3.018, 21.873], [-2.017, 9.045, 21.896], [-0.733, 6.127, 23.887], [-6.756, 4.139, 23.906], [-4.957, 7.807, 23.964], [-2.936, 1.739, 23.852], [1.365, 7.362, 24.012], [-4.667, 5.389, 24.017], [0.985, 2.532, 24.038], [-1.026, 8.536, 24.023]]}, "structure_relaxed_in_r2scan": {"lattice_angstrom": [[4.013, 8.027, 0.0], [-8.027, 4.013, 0.0], [-3.759, 1.967, 41.413]], "species": ["Cu", "Cu", "Cu", "Cu", "Cu", "Cu", "Cu", "Cu", "Se", "Se", "Se", "Se", "Cu", "Se", "Se", "Cu", "Cu", "Se", "Se", "Ge", "Ge", "Ge", "Ge", "Ge", "Ge", "Ge", "Ge", "Ge", "Ge", "Ge", "Ge", "Ge", "Ge", "Ge", "Ge", "Ge", "Ge", "Ge", "Ge", "Ge", "Ge", "Ge", "Ge", "Ge", "Ge", "Ge", "Ge", "Ge", "Ge", "Ge", "Ge", "Ge", "Ge", "Ge", "Ge", "Ge", "Ge", "Ge", "Ge", "Ge", "Ge", "Ge", "Ge", "Ge", "Ge", "Ge", "Ge", "Ge", "Ge", "Ge", "Ge", "Ge", "Ge", "Ge", "Ge", "Ge", "Ge", "Ge", "Ge", "Ge", "Ge", "Ge", "Ge", "Ge", "Ge", "Ge", "Ge", "Ge", "Ge", "Ge", "Ge", "Ge", "Ge", "Ge", "Ge", "Ge", "Ge", "Ge", "Ge", "Ge", "Ge", "Ge", "Ge", "Ge", "Se", "Se", "Cu", "Cu", "Se", "Se", "Cu", "Cu", "Se", "Se", "Se", "Se", "Cu", "Cu", "Cu", "Cu", "Cu", "Cu", "Cu", "Cu", "Cu", "Cu", "Cu", "Se", "Se", "Se", "Se", "Se", "Se", "Se", "Se", "Cu", "Cu", "Cu", "Cu", "Cu", "Cu", "Cu", "Cu", "Cu", "Cu", "Cu", "Cu", "Se", "Se", "Se", "Se", "Se", "Se", "Se", "Se", "Cu", "Cu", "Cu", "Cu"], "cartesian_positions_angstrom": [[-3.079, 7.053, -16.357], [0.907, 4.978, -16.314], [-5.101, 2.964, -16.308], [-1.101, 0.917, -16.329], [0.469, 9.088, -15.42], [-5.565, 7.172, -15.388], [-6.632, 4.854, -15.482], [-0.661, 6.856, -15.284], [1.791, 7.045, -15.236], [-1.993, 8.932, -15.212], [0.056, 2.826, -15.178], [-4.212, 5.148, -15.19], [-5.505, 3.409, -13.599], [-3.421, 2.295, -13.302], [-0.761, 5.556, -13.227], [-3.044, 4.654, -13.084], [0.922, 3.806, -13.046], [-7.694, 3.884, -12.852], [-4.676, 8.077, -12.786], [0.149, 2.073, -11.562], [-4.06, 5.985, -11.457], [-4.075, 10.001, -11.348], [-0.149, 6.749, -11.212], [0.068, 9.288, -11.2], [-1.868, 1.925, -10.022], [-6.009, 5.968, -9.962], [-1.996, 9.94, -9.969], [1.917, 6.098, -9.968], [-2.132, 6.179, -9.887], [-2.006, 4.019, -8.653], [1.979, 4.009, -8.595], [-6.0, 3.973, -8.563], [2.065, 8.044, -8.465], [-2.055, 8.067, -8.382], [-0.023, 4.025, -7.16], [-3.983, 3.986, -7.151], [-7.973, 3.99, -7.079], [-4.091, 8.055, -7.068], [0.022, 8.05, -7.071], [0.01, 10.049, -5.669], [-4.022, 6.003, -5.703], [-4.021, 10.038, -5.648], [0.005, 2.022, -5.701], [-0.0, 6.014, -5.692], [2.007, 6.02, -4.257], [-2.007, 2.007, -4.257], [-2.007, 6.02, -4.257], [-2.007, 10.033, -4.257], [-6.02, 6.02, -4.257], [2.007, 8.027, -2.838], [-2.007, 4.013, -2.838], [-2.007, 8.027, -2.838], [-6.02, 4.013, -2.838], [-6.02, 8.027, -2.838], [-4.013, 8.027, -1.419], [0.0, 0.0, -1.419], [0.0, 4.013, -1.419], [0.0, 8.027, -1.419], [-4.013, 4.013, -1.419], [-4.013, 10.033, 0.0], [0.0, 2.007, 0.0], [0.0, 6.02, 0.0], [0.0, 10.033, 0.0], [-4.013, 6.02, 0.0], [-2.007, 6.02, 1.419], [-2.007, 10.033, 1.419], [-6.02, 6.02, 1.419], [2.007, 6.02, 1.419], [-2.007, 2.007, 1.419], [-2.007, 8.027, 2.838], [-6.02, 4.013, 2.838], [-6.02, 8.027, 2.838], [2.007, 8.027, 2.838], [-2.007, 4.013, 2.838], [0.0, 4.013, 4.257], [0.0, 8.027, 4.257], [-4.013, 4.013, 4.257], [-4.013, 8.027, 4.257], [0.0, 0.0, 4.257], [-0.012, 6.028, 5.704], [0.003, 10.027, 5.702], [-3.993, 6.015, 5.679], [-4.016, 10.034, 5.654], [-0.026, 2.009, 5.674], [-6.026, 6.01, 7.035], [-2.038, 9.964, 7.087], [2.03, 6.088, 7.086], [-2.006, 2.02, 7.15], [-2.015, 6.005, 7.162], [-5.999, 8.05, 8.391], [-6.067, 3.978, 8.412], [-2.013, 8.006, 8.612], [2.005, 8.058, 8.607], [-2.012, 4.005, 8.629], [0.13, 4.104, 9.9], [-4.156, 3.921, 9.903], [-4.104, 7.988, 9.959], [-7.964, 4.087, 9.988], [-0.0, 8.044, 10.051], [-4.723, 5.914, 11.222], [0.753, 2.133, 11.235], [-4.076, 10.048, 11.326], [0.016, 6.029, 11.474], [-0.009, 10.044, 11.512], [-2.169, 9.371, 12.653], [2.079, 6.267, 12.83], [-1.276, 5.054, 13.158], [-2.675, 2.94, 13.176], [-3.642, 5.198, 13.28], [-0.262, 2.824, 13.316], [-3.01, 9.677, 14.887], [1.421, 7.322, 15.195], [-0.722, 6.087, 15.262], [-4.824, 7.942, 15.287], [-2.98, 1.751, 15.242], [-6.805, 4.087, 15.263], [1.007, 2.591, 15.334], [-4.738, 5.447, 15.405], [-0.871, 8.424, 15.716], [-4.898, 2.899, 16.355], [-2.832, 6.961, 16.418], [1.21, 4.978, 16.362], [-0.852, 0.949, 16.338], [-1.258, 5.108, 17.454], [-3.253, 11.13, 17.452], [-4.45, 8.823, 17.521], [-2.411, 2.762, 17.413], [2.338, 6.909, 17.513], [-3.678, 4.844, 17.526], [0.024, 3.029, 17.506], [-2.029, 9.032, 17.722], [-0.734, 6.106, 19.598], [-6.772, 4.114, 19.596], [-4.932, 7.786, 19.628], [-2.915, 1.778, 19.583], [1.359, 7.372, 19.675], [-4.677, 5.36, 19.672], [1.006, 2.517, 19.67], [-0.951, 8.523, 19.806], [-0.832, 0.944, 20.718], [-2.833, 6.948, 20.746], [1.175, 4.94, 20.736], [-4.845, 2.949, 20.734], [-1.251, 5.102, 21.765], [-3.259, 11.139, 21.776], [-4.43, 8.788, 21.808], [-2.419, 2.789, 21.754], [2.347, 6.872, 21.852], [-3.676, 4.869, 21.873], [0.011, 3.021, 21.864], [-2.016, 9.05, 21.903], [-0.742, 6.132, 23.885], [-6.759, 4.139, 23.906], [-4.943, 7.789, 23.959], [-2.922, 1.736, 23.858], [1.358, 7.356, 23.989], [-4.668, 5.372, 24.029], [0.995, 2.526, 24.023], [-1.004, 8.539, 24.012]]}}, {"contact_face": "(110)", "contact_strains_percent": [3.7, 0.3], "area_angstrom2": 80.5, "formula": "Cu31Ge90Se25", "electron_barrier_eV": 0.62, "hole_barrier_eV": 0.03, "interface_energy_J_per_m2": 0.48, "rough_electron_barriers_at_the_semiconductors_upper_and_lower_faces_from_the_field_in_its_middle_eV": [0.56, 0.68], "k_mesh": [4, 4, 1], "largest_force_eV_per_angstrom": 0.034, "relaxation_settled": true, "thickest_mixed_layer_angstrom": 0.0, "contact_atoms": 56, "contact_atoms_over_3.6_angstrom_from_the_semiconductors": 40, "structure_from_the_learned_potential": {"lattice_angstrom": [[4.013, 8.027, 0.0], [-8.027, 4.013, 0.0], [-2.387, -3.434, 39.044]], "species": ["Cu", "Cu", "Cu", "Se", "Se", "Cu", "Cu", "Cu", "Se", "Se", "Cu", "Cu", "Cu", "Cu", "Se", "Se", "Cu", "Se", "Se", "Ge", "Ge", "Ge", "Ge", "Ge", "Ge", "Ge", "Ge", "Ge", "Ge", "Ge", "Ge", "Ge", "Ge", "Ge", "Ge", "Ge", "Ge", "Ge", "Ge", "Ge", "Ge", "Ge", "Ge", "Ge", "Ge", "Ge", "Ge", "Ge", "Ge", "Ge", "Ge", "Ge", "Ge", "Ge", "Ge", "Ge", "Ge", "Ge", "Ge", "Ge", "Ge", "Ge", "Ge", "Ge", "Ge", "Ge", "Ge", "Ge", "Ge", "Ge", "Ge", "Ge", "Ge", "Ge", "Ge", "Ge", "Ge", "Ge", "Ge", "Ge", "Ge", "Ge", "Ge", "Ge", "Ge", "Ge", "Ge", "Ge", "Ge", "Ge", "Ge", "Ge", "Ge", "Ge", "Ge", "Ge", "Ge", "Ge", "Ge", "Ge", "Ge", "Ge", "Ge", "Ge", "Ge", "Ge", "Ge", "Ge", "Ge", "Se", "Se", "Se", "Se", "Cu", "Se", "Cu", "Cu", "Cu", "Cu", "Se", "Cu", "Se", "Cu", "Cu", "Se", "Se", "Cu", "Cu", "Se", "Se", "Cu", "Cu", "Cu", "Cu", "Se", "Se", "Cu", "Cu", "Cu", "Cu", "Se", "Se", "Se", "Se", "Cu", "Cu"], "cartesian_positions_angstrom": [[-2.084, 9.965, -17.814], [-4.033, 6.042, -17.789], [-4.544, 9.828, -17.1], [-1.044, 1.925, -17.063], [0.992, 5.977, -17.012], [-2.515, 3.968, -16.97], [-6.564, 6.009, -16.922], [-0.576, 8.039, -16.868], [-5.045, 4.003, -16.778], [-3.04, 7.925, -16.675], [-0.044, 3.964, -16.089], [1.969, 7.989, -15.936], [-4.285, 8.715, -14.824], [-3.766, 3.402, -14.797], [0.142, 9.005, -14.766], [-4.164, 11.172, -14.745], [-6.088, 4.56, -14.664], [-6.222, 7.184, -14.568], [-1.801, 4.73, -14.497], [-0.013, 3.94, -13.045], [-3.349, 8.051, -12.79], [-0.78, 8.124, -12.714], [-4.66, 4.026, -12.696], [-7.331, 3.917, -12.56], [0.055, 6.032, -11.598], [-0.058, 1.992, -11.478], [-3.993, 6.054, -11.454], [-0.161, 10.06, -11.3], [-3.837, 9.93, -11.247], [2.028, 6.048, -10.07], [-1.949, 5.94, -10.049], [-2.056, 1.995, -10.033], [-6.035, 6.126, -10.024], [-1.983, 10.036, -9.704], [2.005, 8.025, -8.582], [-1.994, 3.984, -8.562], [1.994, 4.079, -8.562], [-1.977, 7.925, -8.5], [-6.022, 4.124, -8.5], [-4.017, 8.014, -7.122], [0.001, 4.015, -7.118], [3.998, 8.055, -7.112], [-3.998, 4.042, -7.109], [0.026, 7.998, -7.098], [0.0, 10.036, -5.697], [-4.013, 6.03, -5.672], [-4.01, 10.038, -5.699], [-0.005, 2.019, -5.678], [0.006, 6.007, -5.672], [2.007, 6.02, -4.257], [-2.007, 2.007, -4.257], [-2.007, 6.02, -4.257], [-2.007, 10.033, -4.257], [-6.02, 6.02, -4.257], [2.007, 8.027, -2.838], [-2.007, 4.013, -2.838], [-2.007, 8.027, -2.838], [-6.02, 4.013, -2.838], [-6.02, 8.027, -2.838], [-4.013, 8.027, -1.419], [0.0, 0.0, -1.419], [0.0, 4.013, -1.419], [0.0, 8.027, -1.419], [-4.013, 4.013, -1.419], [-4.013, 10.033, 0.0], [0.0, 2.007, 0.0], [0.0, 6.02, 0.0], [0.0, 10.033, 0.0], [-4.013, 6.02, 0.0], [-2.007, 6.02, 1.419], [-2.007, 10.033, 1.419], [-6.02, 6.02, 1.419], [2.007, 6.02, 1.419], [-2.007, 2.007, 1.419], [-2.007, 8.027, 2.838], [-6.02, 4.013, 2.838], [-6.02, 8.027, 2.838], [2.007, 8.027, 2.838], [-2.007, 4.013, 2.838], [0.0, 4.013, 4.257], [0.0, 8.027, 4.257], [-4.013, 4.013, 4.257], [-4.013, 8.027, 4.257], [0.0, 0.0, 4.257], [0.003, 6.032, 5.701], [-0.027, 10.024, 5.699], [-4.012, 6.015, 5.678], [-4.027, 10.04, 5.679], [0.017, 2.0, 5.664], [-1.988, 1.983, 7.067], [-6.015, 5.967, 7.103], [-2.02, 6.072, 7.116], [2.02, 6.026, 7.137], [-2.058, 10.044, 7.138], [-2.007, 4.006, 8.438], [-6.003, 7.974, 8.501], [2.064, 8.055, 8.578], [-2.085, 8.068, 8.61], [-6.032, 3.997, 8.614], [-0.009, 3.925, 9.826], [0.001, 8.212, 9.906], [-3.945, 3.885, 9.913], [-4.126, 7.976, 10.096], [-8.004, 4.059, 10.134], [-0.002, 6.067, 10.994], [-3.866, 5.819, 11.418], [0.096, 2.133, 11.504], [-4.125, 2.06, 11.541], [-4.298, 9.996, 11.556], [-1.747, 6.017, 12.582], [1.623, 6.191, 12.748], [-1.97, 2.219, 12.766], [-5.141, 5.016, 13.431], [-1.371, 10.687, 13.444], [-3.15, 9.177, 13.501], [1.116, 2.612, 13.521], [-0.84, 4.137, 14.191], [1.647, 8.316, 14.157], [-4.477, 9.305, 15.496], [-0.261, 9.385, 15.385], [-4.282, 3.886, 15.54], [1.411, 3.792, 15.504], [-2.165, 7.837, 15.694], [-6.671, 5.254, 15.67], [3.494, 7.766, 15.569], [-2.342, 5.423, 15.667], [1.596, 8.606, 16.783], [-0.445, 4.58, 16.827], [-5.455, 4.511, 17.592], [-3.477, 8.553, 17.579], [3.107, 6.632, 17.715], [1.086, 2.639, 17.761], [-0.872, 8.647, 17.756], [-2.931, 4.583, 17.842], [-1.464, 2.54, 17.874], [0.571, 6.576, 17.84], [-2.437, 10.558, 18.65], [-4.444, 6.567, 18.648], [-2.568, 3.211, 19.986], [-0.552, 7.18, 19.907], [-0.512, 9.736, 19.944], [-2.534, 5.723, 19.98], [3.766, 7.576, 19.929], [1.755, 3.579, 19.918], [-0.295, 1.99, 19.886], [1.781, 6.037, 19.897]]}, "structure_relaxed_in_r2scan": {"lattice_angstrom": [[4.013, 8.027, 0.0], [-8.027, 4.013, 0.0], [-2.369, -3.418, 39.007]], "species": ["Cu", "Cu", "Cu", "Se", "Se", "Cu", "Cu", "Cu", "Se", "Se", "Cu", "Cu", "Cu", "Cu", "Se", "Se", "Cu", "Se", "Se", "Ge", "Ge", "Ge", "Ge", "Ge", "Ge", "Ge", "Ge", "Ge", "Ge", "Ge", "Ge", "Ge", "Ge", "Ge", "Ge", "Ge", "Ge", "Ge", "Ge", "Ge", "Ge", "Ge", "Ge", "Ge", "Ge", "Ge", "Ge", "Ge", "Ge", "Ge", "Ge", "Ge", "Ge", "Ge", "Ge", "Ge", "Ge", "Ge", "Ge", "Ge", "Ge", "Ge", "Ge", "Ge", "Ge", "Ge", "Ge", "Ge", "Ge", "Ge", "Ge", "Ge", "Ge", "Ge", "Ge", "Ge", "Ge", "Ge", "Ge", "Ge", "Ge", "Ge", "Ge", "Ge", "Ge", "Ge", "Ge", "Ge", "Ge", "Ge", "Ge", "Ge", "Ge", "Ge", "Ge", "Ge", "Ge", "Ge", "Ge", "Ge", "Ge", "Ge", "Ge", "Ge", "Ge", "Ge", "Ge", "Ge", "Ge", "Se", "Se", "Se", "Se", "Cu", "Se", "Cu", "Cu", "Cu", "Cu", "Se", "Cu", "Se", "Cu", "Cu", "Se", "Se", "Cu", "Cu", "Se", "Se", "Cu", "Cu", "Cu", "Cu", "Se", "Se", "Cu", "Cu", "Cu", "Cu", "Se", "Se", "Se", "Se", "Cu", "Cu"], "cartesian_positions_angstrom": [[-2.099, 9.978, -17.775], [-4.067, 6.018, -17.756], [-4.564, 9.839, -17.059], [-1.055, 1.917, -17.047], [0.983, 5.975, -17.0], [-2.564, 3.977, -16.928], [-6.579, 6.031, -16.899], [-0.604, 8.041, -16.832], [-5.073, 4.0, -16.713], [-3.063, 7.929, -16.669], [-0.086, 3.972, -16.064], [1.998, 7.981, -15.896], [-4.274, 8.683, -14.798], [-3.744, 3.416, -14.776], [0.166, 9.004, -14.748], [-4.154, 11.136, -14.729], [-6.112, 4.57, -14.594], [-6.234, 7.19, -14.564], [-1.814, 4.755, -14.469], [-0.022, 3.941, -12.998], [-3.313, 8.05, -12.759], [-0.756, 8.122, -12.688], [-4.65, 4.022, -12.663], [-7.35, 3.918, -12.53], [0.064, 6.036, -11.568], [-0.07, 1.988, -11.453], [-3.984, 6.056, -11.439], [-0.155, 10.054, -11.277], [-3.839, 9.926, -11.228], [2.034, 6.053, -10.04], [-1.951, 5.936, -10.032], [-2.063, 1.985, -9.997], [-6.03, 6.119, -10.019], [-1.982, 10.032, -9.688], [2.004, 8.021, -8.557], [-1.994, 3.986, -8.55], [1.994, 4.066, -8.554], [-1.975, 7.924, -8.494], [-6.022, 4.119, -8.499], [-4.017, 8.009, -7.119], [0.002, 4.013, -7.112], [4.002, 8.055, -7.106], [-4.0, 4.043, -7.107], [0.023, 7.997, -7.09], [-0.002, 10.036, -5.696], [-4.014, 6.027, -5.67], [-4.007, 10.036, -5.7], [-0.005, 2.018, -5.675], [0.006, 6.006, -5.67], [2.007, 6.02, -4.257], [-2.007, 2.007, -4.257], [-2.007, 6.02, -4.257], [-2.007, 10.033, -4.257], [-6.02, 6.02, -4.257], [2.007, 8.027, -2.838], [-2.007, 4.013, -2.838], [-2.007, 8.027, -2.838], [-6.02, 4.013, -2.838], [-6.02, 8.027, -2.838], [-4.013, 8.027, -1.419], [0.0, 0.0, -1.419], [0.0, 4.013, -1.419], [0.0, 8.027, -1.419], [-4.013, 4.013, -1.419], [-4.013, 10.033, 0.0], [0.0, 2.007, 0.0], [0.0, 6.02, 0.0], [0.0, 10.033, 0.0], [-4.013, 6.02, 0.0], [-2.007, 6.02, 1.419], [-2.007, 10.033, 1.419], [-6.02, 6.02, 1.419], [2.007, 6.02, 1.419], [-2.007, 2.007, 1.419], [-2.007, 8.027, 2.838], [-6.02, 4.013, 2.838], [-6.02, 8.027, 2.838], [2.007, 8.027, 2.838], [-2.007, 4.013, 2.838], [0.0, 4.013, 4.257], [0.0, 8.027, 4.257], [-4.013, 4.013, 4.257], [-4.013, 8.027, 4.257], [0.0, 0.0, 4.257], [0.004, 6.032, 5.702], [-0.023, 10.02, 5.698], [-4.01, 6.014, 5.678], [-4.027, 10.04, 5.675], [0.015, 2.003, 5.661], [-1.986, 1.987, 7.063], [-6.017, 5.977, 7.095], [-2.019, 6.061, 7.116], [2.025, 6.033, 7.131], [-2.056, 10.045, 7.129], [-2.003, 4.004, 8.438], [-6.002, 7.983, 8.484], [2.064, 8.055, 8.558], [-2.08, 8.06, 8.592], [-6.031, 4.005, 8.588], [-0.002, 3.948, 9.822], [0.006, 8.21, 9.888], [-3.954, 3.887, 9.896], [-4.124, 7.979, 10.084], [-8.001, 4.066, 10.108], [-0.01, 6.073, 10.995], [-3.855, 5.822, 11.396], [0.098, 2.132, 11.465], [-4.119, 2.05, 11.511], [-4.306, 10.007, 11.526], [-1.759, 6.038, 12.596], [1.624, 6.198, 12.738], [-1.957, 2.225, 12.749], [-5.153, 5.023, 13.437], [-1.387, 10.716, 13.376], [-3.172, 9.231, 13.51], [1.104, 2.592, 13.504], [-0.83, 4.15, 14.186], [1.652, 8.312, 14.146], [-4.477, 9.336, 15.497], [-0.272, 9.365, 15.364], [-4.273, 3.873, 15.494], [1.378, 3.772, 15.497], [-2.177, 7.843, 15.69], [-6.652, 5.241, 15.662], [3.481, 7.778, 15.579], [-2.356, 5.426, 15.663], [1.586, 8.636, 16.776], [-0.464, 4.583, 16.821], [-5.432, 4.497, 17.583], [-3.486, 8.552, 17.577], [3.103, 6.612, 17.713], [1.076, 2.636, 17.743], [-0.856, 8.665, 17.743], [-2.929, 4.586, 17.848], [-1.477, 2.54, 17.892], [0.57, 6.575, 17.842], [-2.434, 10.556, 18.64], [-4.449, 6.55, 18.633], [-2.57, 3.247, 20.003], [-0.554, 7.194, 19.899], [-0.514, 9.744, 19.946], [-2.533, 5.749, 19.983], [3.769, 7.57, 19.903], [1.759, 3.574, 19.896], [-0.294, 1.971, 19.88], [1.778, 6.022, 19.898]]}}], "notes_on_the_results": {"notes": ["at hole barriers under 0.02 eV the Fermi level is inside r²SCAN's own valence band, whose holes may hold the barrier up", "the search could add or remove atoms at the chemical potentials given, as if from a reservoir, and the interface energy includes what that gained; had the two crystals been their only source, with pure elements left over, the same cells would give 0.60 J/m², or less if those elements reacted in turn"]}, "run_times": ["structure search with the learned potential PET-MAD, 2 runs (146 to 159 atoms): 690 to 997 s each on 16 vCPUs (AMD EPYC).", "r²SCAN relaxation in our DFT code, 2 runs (146 to 159 atoms): 324 to 353 s each on 16 vCPUs (AMD EPYC, Intel Xeon).", "r²SCAN single point in our DFT code (159 atoms): 548 s on 60 vCPUs (AMD EPYC).", "r²SCAN single point in our DFT code (146 atoms): 236 s on 60 vCPUs (AMD EPYC)."]}